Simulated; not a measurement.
{"formula": "TlZrF5", "space_group": "P2_1/c", "property": "effective masses", "method": {"name": "r²SCAN without spin–orbit coupling or phonons, as the bare bands' conductivity masses, averaged over each edge's carriers at 300 K", "program": "The DFT code and BoltzTraP2 26.3.1", "known_error": "Without spin–orbit coupling, masses in compounds of Tl, Pb, Bi, Po or At can be far off, and in our tests on two lead chalcogenides were about four times the measured ones or more."}, "notes": ["A carrier's mass is the harmonic mean over directions.", "The distance to the next band is the least at one k-point, among the states within 0.1 eV of the edge.", "Spin–orbit coupling on its heavy atoms can change the masses markedly.", "Coordinates of k are in the reciprocal axes of the conventional cell.", "The remaining notes are on the crystal's structure and ground state.", "The gap of a halide in r²SCAN is typically 25 to 35% too narrow, by our tests.", "With spin–orbit coupling a gap in r²SCAN is usually too narrow, so it needn't be nearer the real one than the gap without."], "structure": {"cell": {"a": 7.311, "b": 7.959, "c": 7.954, "beta": 114.89}, "sites": [["Tl", "4e", 0.0652, 0.0404, 0.3016], ["Zr", "4e", 0.4882, 0.6623, 0.66], ["F", "4e", 0.1955, 0.7073, 0.5974], ["F", "4e", 0.2195, 0.2081, 0.6687], ["F", "4e", 0.3219, 0.0079, 0.9353], ["F", "4e", 0.4811, 0.7106, 0.9314], ["F", "4e", 0.4943, 0.5647, 0.2083]], "relaxed_in": "r²SCAN", "starting_structure": "a measured one from the Crystallography Open Database"}, "values": {"electron_mass_mₑ": 1.1, "electron_masses_by_direction_mₑ": {"at 3° from c": 0.63, "along b": 1.1, "at 3° from the normal to the bc plane": 4.0}, "electron_density_of_states_mass_mₑ": 2.1, "effective_density_of_conduction_states_at_300_K_per_cm3": 7.5e+19, "conduction_bottom_at": "zone-boundary point k = (0.5, 0, 0)", "distance_to_the_next_conduction_band_eV": 0.0, "hole_mass_mₑ": 2.1, "hole_masses_by_direction_mₑ": {"at 8° from c": 1.6, "at 8° from the normal to the bc plane": 2.2, "along b": 2.9}, "hole_density_of_states_mass_mₑ": 3.0, "effective_density_of_valence_states_at_300_K_per_cm3": 1.3e+20, "valence_top_at": "near k = (0.32, 0, −0.15)", "distance_to_the_next_valence_band_eV": 0.09}, "ground_state": {"method": "r²SCAN", "program": "dft", "energy_above_hull_meV_per_atom": 0, "magnetic_order": "none"}, "run_times": {"this_property": ["r²SCAN single point with band energies, 6 runs (28 atoms, 24 k-points): from 9 s (bands at 16 k-points) to 39 s (bands at 320 k-points) on 16 vCPUs (AMD EPYC), summing to 2.8 min.", "r²SCAN single point with band energies (28 atoms, 24 k-points, bands at 1 k-point): 16 s on 4 vCPUs (AMD EPYC).", "BoltzTraP2, band interpolation and Boltzmann transport (28 atoms, 7 bands, 569 irreducible k-points): 30 s on 4 vCPUs (AMD EPYC).", "Together these used 48 vCPU-minutes."]}}